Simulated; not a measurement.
{"property": "adsorption energy", "adsorbate": "Si(OEt)4", "adsorbate_name": "tetraethoxysilane", "adsorbate_formula": "C8H20O4Si", "surface": "bare amorphous InGaZnO₄", "series": ["Adsorption of the compounds SiX4 on bare amorphous InGaZnO₄, changing the ligands"], "definition": "The energy of the slab with one adsorbate, less those of the relaxed clean slab and the free adsorbate, so that a negative one means binding. It has no zero-point, thermal or spin–orbit term.", "method": "Plane-wave PAW DFT, with a dipole correction and Gaussian smearing of 0.01 eV, extrapolated to none. r²SCAN+rVV10 relaxed the slabs at a cutoff of 570 eV with the Γ point. rev-vdW-DF2, RPBE-D3, HSE06-D3 and ωB97M-V are self-consistent single points on those structures, at 510 eV (570 for ωB97M-V). D3 is the dftd3 library's, with zero damping for RPBE and Becke–Johnson damping for HSE06. The free adsorbate is in a box, at Γ, relaxed from a conformer that the learned potential OrbMol chose. The DFT code's cutoffs are the middle of a smooth edge, and its single points have its search for lower electronic states. The slab's runs have no spin, and that with the adsorbate was tested for a magnetic state.", "slab": "The slab was cut from a glass that the learned potential PET-MAD-S 1.6 quenched from the melt, and that r²SCAN+rVV10 relaxed to zero stress. Its lower part is held, and carries three split water molecules. That potential placed the water, and annealed the slab, and r²SCAN+rVV10 then chose among several forms. Its cell has 51 O, 12 Zn, 12 In, 12 Ga and 6 H, and one adsorbate on one side, which is 0.86 per nm².", "search": "The learned potential PET-MAD with D3 and another learned potential proposed poses from 240 starts and 48 further moves. DFT took a few steps in 13 trials, and went on to relax 7. The search was for the whole molecule, and didn't look for its reactions, whose products may lie much lower. Starts were put in contact, so a barrier may lie between the gas and a structure here.", "known_errors": "Against 25 measured energies of small molecules on bare MgO, TiO₂ and ZnO, r²SCAN+rVV10 passed our check. It missed them by 0.12 eV on average (20% of their mean), always binding too strongly, and changes between like cases by 0.08 eV (23%). The other methods' errors in the energies were 9% in rev-vdW-DF2, 17% in RPBE-D3, 24% in HSE06-D3 and 19% in ωB97M-V. None of those adsorbates had Si, so this case counts as unchecked. In 76 adsorptions of molecules on silicon and, less often, its oxide and nitride, mostly weak ones, the mean differences from our values corrected to CCSD(T) were 8% (0.05 eV) for r²SCAN+rVV10, 10% for rev-vdW-DF2, 12% for ωB97M-V, 15% for RPBE-D3 and 17% for HSE06-D3. In 70 random cases, two searches that were at least as thorough as this one differed by over 0.05 eV in five (by up to 1.2 eV, or about 50%), and in a sixth only one of them found a minimum with the molecule whole. So a lower structure is missed in a few per cent or more. In 25 cases, 1.3 to 2 times the area moved the energy by 0.02 eV on average (1%), and 0.19 at most. In 27 cases on nine crystalline faces, a slab half as thick again moved it by 0.01 eV on average (1%) and 0.08 at most, but on rutile TiO₂(110) the thickness moved it by up to 0.3 eV (12%). ", "notes": ["This is one patch of 1.2 nm² of one glass, whose sites differ from each other and from other patches'."], "adsorption_energy_eV": {"r²SCAN+rVV10": -2.51, "rev-vdW-DF2": -1.94, "RPBE-D3": -1.83, "HSE06-D3": -2.45, "ωB97M-V": -2.56}, "agreement": "The 5 functionals agree on the sign. They span 0.73 eV, or 29% of r²SCAN+rVV10's value.", "lower_product_from_another_start": {"about": "So in r²SCAN+rVV10 the whole adsorbate is at best metastable. The barrier to this wasn't calculated and may be high, and other products may lie lower.", "binding": "It is split into C6H15O3Si (bonded to the surface's O and Zn) and C2H5O (bonded to the surface's Zn). Within the adsorbate 1 Si–O bond opened. Within the slab 1 Zn–O bond opened.", "energy_from_the_same_zero_eV": {"r²SCAN+rVV10": -3.16, "rev-vdW-DF2": -2.52, "RPBE-D3": -2.53, "HSE06-D3": -3.16, "ωB97M-V": -3.32}}, "log10_of_the_desorption_rate_per_s": {"about": "Only an estimate, which takes the binding energy for the barrier. Its prefactor of 1e16 per second is assumed, and could be off by two or three powers of ten. Each 0.1 eV of error in the energy is about another, and r²SCAN+rVV10 mostly binds too strongly, so the true rate is probably higher, and may lie outside the range. A reaction may come first.", "150 °C": {"r²SCAN+rVV10": -14, "range_over_the_functionals": [-14, -6]}, "300 °C": {"r²SCAN+rVV10": -6, "range_over_the_functionals": [-7, 0]}}, "in_r²SCAN+rVV10": {"geometry": {"about": "A bond here is a distance within 0.4 Å of the sum of two covalent radii, or 0.3 Å with H.", "binding": "Its Si is bonded to 1 O of the surface; 1 of its O is bonded to 1 Ga of the surface; 1 of its O is bonded to 1 Zn of the surface.", "bonds_to_the_surface": {"adsorbate Si (which had bonds to 4 O) to surface O (which had bonds to 2 Ga)": {"ang": [1.68], "bond_index_ICOBI": [0.68]}, "adsorbate O (which had bonds to 1 C and 1 Si) to surface Ga (which had bonds to 4 O)": {"ang": [1.9], "bond_index_ICOBI": [0.54]}, "adsorbate O (which had bonds to 1 C and 1 Si) to surface Zn (which had bonds to 3 O)": {"ang": [2.04], "bond_index_ICOBI": [0.19]}}, "height_of_its_lowest_O_over_the_outermost_O_ang": -0.2, "its_most_changed_bonds_free_and_adsorbed_ang": {"Si–O": [[1.625, 1.901], [1.625, 1.746], [1.625, 1.691], [1.625, 1.641]], "C–O": [[1.427, 1.455], [1.427, 1.412], [1.427, 1.438], [1.427, 1.421]]}, "largest_move_in_the_slab_but_for_H_ang": {"O": 0.52}, "shortest_distance_to_its_periodic_images_ang": 3.24}, "parts_of_the_energy_eV": {"straining_the_slab": 1.5, "straining_the_adsorbate": 3.93, "between_its_periodic_images_without_the_slab": -0.02, "joining_the_two_in_those_shapes": -7.92}, "rVV10's_term_within_the_whole_eV": -0.77, "bader_charges_e": {"net_on_the_adsorbate's_atoms": 0.18, "at_its_closest_bonds_before_and_after": {"adsorbate Si (which had bonds to 4 O)": [3.32, 3.33], "surface O (which had bonds to 2 Ga)": [-1.22, -1.48], "surface Ga (which had bonds to 4 O)": [1.89, 1.96], "adsorbate O (which had bonds to 1 C and 1 Si)": [-1.42, -1.3]}}, "dipole_of_the_free_adsorbate_debye": 0.01, "shift_of_the_vacuum_level_on_adsorption_eV": -1.06, "other_relaxed_structures": [{"binding": "Its Si is bonded to 1 O of the surface; 1 of its O is bonded to 1 Ga of the surface; 1 of its O is bonded to 1 Zn of the surface.", "closest_bonds": ["adsorbate Si (which had bonds to 4 O) to surface O (which had bonds to 2 Ga), 1.78 Å", "adsorbate O (which had bonds to 1 C and 1 Si) to surface Ga (which had bonds to 4 O), 1.98 Å"], "energy_from_the_same_zero_eV": -2.33}, {"binding": "2 of its O are each bonded to 1 Zn of the surface.", "closest_bonds": ["adsorbate O (which had bonds to 1 C and 1 Si) to surface Zn (which had bonds to 3 O), 2.13 Å", "adsorbate O (which had bonds to 1 C and 1 Si) to surface Zn (which had bonds to 3 O), 2.27 Å"], "energy_from_the_same_zero_eV": -2.26}], "structure": {"about": "In Å, from the slab's nearest atom, with z along the outward normal.", "cell_ang": [[10.829, 0.0, 0.0], [0.318, 10.751, 0.0], [0.0, 0.0, 35.0]], "adsorbate": ["Si 0.31 1.22 1.11", "C -1.31 0.55 4.45", "C -0.30 1.47 3.79", "O -0.61 1.61 2.41", "H -1.26 -0.45 4.01", "H -2.32 0.93 4.32", "H -1.11 0.46 5.52", "H 0.72 1.10 3.93", "H -0.36 2.47 4.24", "C 3.05 -1.20 2.80", "C 1.65 -0.85 2.33", "O 1.63 0.47 1.85", "H 3.09 -2.23 3.16", "H 3.76 -1.09 1.98", "H 3.35 -0.54 3.62", "H 1.35 -1.56 1.54", "H 0.93 -0.98 3.15", "C -3.09 3.18 0.72", "C -1.63 3.30 0.34", "O -1.08 2.00 0.08", "H -3.67 2.72 -0.09", "H -3.20 2.57 1.61", "H -3.49 4.18 0.91", "H -1.50 3.93 -0.55", "H -1.06 3.75 1.15", "C 3.68 2.82 1.11", "C 2.25 3.16 1.45", "O 1.33 2.52 0.52", "H 3.94 3.21 0.11", "H 4.36 3.30 1.82", "H 3.85 1.75 1.15", "H 2.01 2.83 2.46", "H 2.08 4.23 1.37"], "nearest_atoms_of_the_slab": ["O 0.00 0.00 0.00", "Ga -0.67 1.28 -1.62", "Zn 1.72 3.10 -1.39", "Zn 5.07 2.64 -2.13", "O -5.08 1.00 -1.42", "O 0.07 2.82 -2.33", "O -0.76 5.89 -2.16", "O -3.37 6.32 -0.67", "Ga 1.08 -1.00 -1.09", "O 4.93 4.49 -2.12", "O 2.91 -0.96 -0.72", "Zn 4.05 0.32 -1.31", "O 3.07 1.83 -2.25", "In -0.87 4.23 -3.53", "O 1.27 -2.85 -1.24", "O 2.13 4.95 -1.68", "Ga -2.60 6.28 -2.28", "O -2.94 4.69 -3.23", "In -5.31 6.03 -0.89", "O 3.77 -3.93 0.28", "Ga 3.18 -2.79 -0.95", "O -1.88 0.62 -2.86", "Zn -3.76 0.73 -2.78", "O 0.61 0.06 -2.47", "Ga 0.99 6.35 -2.06"]}}, "orbital_levels_from_the_vacuum_eV": {"about": "A thin slab's edges differ from a thick crystal's, and may be those of either face. An empty level within 1.2 eV of the vacuum is left out.", "r²SCAN+rVV10": {"clean_slab_over_the_whole_zone": {"highest_filled": -7.22, "lowest_empty": -5.28}, "free_adsorbate": {"highest_filled": -6.66}, "with_the_adsorbate_on_the_mesh": {"highest_filled": -6.25, "lowest_empty": -4.19, "shares_of_those_on_the_adsorbate": [0.94, 0.02]}}, "HSE06": {"clean_slab_over_the_whole_zone": {"highest_filled": -8.01, "lowest_empty": -4.99}, "free_adsorbate": {"highest_filled": -7.52}, "with_the_adsorbate_on_the_mesh": {"highest_filled": -7.09, "lowest_empty": -3.9, "shares_of_those_on_the_adsorbate": [0.91, 0.01]}}}, "runs_below": "They are those on the slab with its adsorbate, and any that ran out of memory. The references' had like inputs, and are left out with their warnings. The first steps were stopped after six on purpose, which the DFT code can call a failure.", "run_times": ["run in the DFT code that needed more memory, 3 runs: 47 to 716 s each on 8 vCPUs (AMD EPYC, Intel Xeon).", "relaxations with a learned potential, and not DFT (126 atoms): 55 s on one shared H100.", "search for poses with the learned potential PET-MAD-S 1.6.0 and D3 (126 atoms): 1,249 s on 16 vCPUs (Intel Xeon).", "r²SCAN+rVV10 first steps from several poses in the DFT code, 4 runs (126 atoms): 248 to 755 s each on 8 vCPUs (AMD EPYC, Intel Xeon).", "r²SCAN+rVV10 relaxation, 7 runs (126 atoms): 412 to 1,460 s each on 8 vCPUs (AMD EPYC, Intel Xeon).", "r²SCAN+rVV10 single point, 4 runs (126 atoms): 139 to 365 s each on 8 vCPUs (AMD EPYC, Intel Xeon).", "rev-vdW-DF2 and RPBE single points, 2 runs (126 atoms): 63 to 73 s each on 8 vCPUs (AMD EPYC, Intel Xeon).", "HSE06 single point, 2 runs (126 atoms): 363 to 409 s each on 8 vCPUs (AMD EPYC, Intel Xeon).", "ωB97M-V single point, 2 runs (126 atoms): 1,056 to 1,715 s each on 16 vCPUs (Intel Xeon)."]}